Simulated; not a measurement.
{"material": "amorphous C₆₅Si₁₇N₁₁H₇ at 2.891 g/cm³", "family": "covalent amorphous films", "design": {"base": "C", "second": "N", "second_percent": 11, "third": "Si", "third_percent": 17, "fourth": "H", "fourth_percent": 7, "packing": 96}, "nominal_atomic_percent": {"C": 65.0, "H": 7.0, "N": 11.0, "Si": 17.0}, "method": "One cell of this glass, which learned potentials quenched from the melt and DFT then relaxed. One cell's values scatter about the glass's. Springs hindered gas molecules from forming while it was hot, and where there is Si they also hinder any O from bonding to C or H. The density is an input. So fast a quench leaves far more dangling bonds than a real film has, and the composition may really crystallise or unmix. VASP then calculated the cells in r²SCAN+rVV10 at one k-point, without spin. A learned potential proposes how the ions follow a strain or a field, and directions in which it slides are pinned. That can leave one cell's modulus a fifth too high. The moduli are Voigt's averages, an upper bound. Neighbours are counted within 0.4 Å of the sum of their covalent radii but not across four-membered rings, and their means are over the atoms other than hydrogen. The mean bond length averages each kind of bond's median, and leaves out bonds to hydrogen. The formation energy is from the elements' crystals and molecules, with no correction. The electrons' responses are plain r²SCAN's. The spectrum is of independent electrons on a finer mesh, with the empty bands raised by HSE06's shift. The index is at 633 nm, from ε∞ in a finite field, with that spectrum's dispersion.", "check_against_measurements": {"summary": "Against measurements on deposited films, at their measured densities, this method's mean error, and its root-mean-square error in a change, were: Young's modulus 15% high and 31% (9 cases, and 4 with no value); index 31% high and 76% (10 cases, and 7 with no value); dielectric constant κ 4% low and 23% (13 cases, and 1 with no value). Over amorphous materials of all sorts, they were 1% high and 2% for 50 bond lengths, and 1% high and 13% for 53 coordination numbers. The index did no better than predicting no change. No formation energy or thermal conductivity was compared.", "properties": {"Young's modulus": {"bar": "missed, with an error in a change of 31%, against a bar of 22% and 143% for predicting no change", "least_change_taken_as_resolved": "37%"}, "dielectric constant κ": {"bar": "missed, with an error in a change of 23%, against a bar of 15% and 40% for predicting no change", "least_change_taken_as_resolved": "27%"}, "mean bond length": {"bar": "missed, with an error in a change of 2.7% among films, against a bar of 2% and 22% for predicting no change", "least_change_taken_as_resolved": "4%"}, "mean coordination number": {"bar": "missed, with an error in a change of 13% (15% among films), against a bar of 10% and 69% for predicting no change", "least_change_taken_as_resolved": "17%"}}, "failed": {"refractive index": "an error in a change of 76%, against a bar of 3.5% and 18% for predicting no change"}}, "caution": "Some of these results are doubtful; see the notes after them.", "atoms_in_the_cell": {"C": 66, "H": 7, "N": 11, "Si": 17}, "density_g_per_cm3": 2.891, "youngs_modulus_gpa": 333.822, "mean_coordination": 3.436, "mean_bond_length_angstrom": 1.613, "formation_energy_ev_per_atom": 0.253, "pressure_gpa": 12.302, "bulk_modulus_gpa": 234.325, "shear_modulus_gpa": 132.2, "failures": [], "structure_from_the_learned_potential": {"cubic_cell_side_angstrom": 9.368, "positions_angstrom": {"C": [[0.105, 6.668, 7.732], [5.638, 8.067, 4.506], [3.007, 7.762, 3.647], [2.156, 4.858, 4.842], [2.568, 0.152, 5.68], [2.37, 7.153, 8.703], [2.355, 8.022, 5.035], [2.403, 6.574, 2.993], [7.306, 1.846, 5.87], [1.25, 1.027, 5.525], [6.481, 0.414, 1.077], [5.761, 1.566, 1.303], [6.454, 5.885, 3.699], [2.375, 5.599, 5.991], [0.788, 4.863, 2.763], [8.101, 5.541, 1.638], [1.069, 2.574, 5.626], [5.078, 6.195, 3.063], [1.835, 5.438, 3.538], [2.488, 8.959, 2.755], [7.023, 0.588, 5.083], [2.221, 6.754, 1.611], [4.392, 1.63, 0.744], [7.85, 8.292, 8.408], [1.081, 6.442, 8.939], [7.873, 7.563, 0.328], [7.579, 6.271, 0.459], [4.548, 7.532, 3.542], [3.069, 9.094, 7.126], [2.528, 7.02, 6.162], [3.928, 0.807, 5.378], [0.847, 6.745, 1.131], [3.058, 7.125, 0.586], [6.826, 7.196, 4.228], [6.155, 4.034, 1.881], [7.609, 2.339, 2.626], [8.425, 8.389, 1.348], [7.989, 7.712, 4.651], [0.356, 8.152, 1.656], [5.101, 7.392, 2.11], [9.284, 7.097, 4.549], [2.261, 3.332, 4.917], [5.19, 8.051, 6.057], [5.926, 0.182, 4.35], [0.194, 3.564, 2.882], [2.708, 7.664, 7.411], [0.077, 5.691, 1.854], [6.397, 2.574, 2.032], [0.366, 1.072, 2.55], [7.289, 4.792, 2.645], [8.9, 8.037, 7.603], [0.891, 7.871, 5.056], [0.877, 2.385, 2.669], [2.926, 0.634, 8.308], [6.912, 5.711, 8.634], [8.333, 1.15, 2.425], [4.701, 0.781, 4.1], [4.166, 0.955, 8.807], [5.129, 7.57, 8.989], [4.557, 9.337, 6.595], [7.981, 9.004, 5.221], [5.255, 0.631, 7.805], [1.114, 9.162, 2.348], [4.435, 7.377, 0.769], [8.147, 3.546, 3.263], [7.702, 0.166, 1.692]], "H": [[4.351, 7.372, 5.952], [0.95, 0.792, 4.5], [1.143, 2.864, 6.671], [6.101, 7.792, 2.036], [0.747, 6.538, 6.872], [9.345, 6.147, 4.072], [8.055, 1.428, 6.583]], "N": [[9.305, 1.332, 8.809], [3.322, 3.882, 2.198], [9.23, 4.061, 8.171], [4.614, 2.98, 6.886], [4.442, 4.42, 9.103], [6.826, 2.914, 8.573], [5.062, 3.729, 4.446], [2.051, 3.17, 9.281], [7.735, 4.617, 5.949], [2.529, 4.828, 7.183], [5.187, 5.5, 6.564]], "Si": [[3.566, 3.295, 0.646], [8.457, 3.209, 5.172], [6.045, 2.164, 7.237], [0.109, 9.086, 6.168], [2.531, 2.707, 3.145], [6.109, 4.877, 5.266], [1.44, 4.601, 8.505], [5.733, 6.843, 7.481], [6.271, 8.952, 8.875], [4.16, 4.487, 7.436], [4.706, 4.457, 2.912], [3.682, 0.893, 2.578], [8.241, 5.28, 7.486], [1.546, 1.595, 8.885], [6.1, 4.308, 0.035], [3.97, 2.701, 5.36], [8.468, 2.707, 8.735]]}}, "structure_relaxed_by_dft": {"cubic_cell_side_angstrom": 9.368, "positions_angstrom": {"C": [[0.129, 6.65, 7.744], [5.654, 8.073, 4.469], [3.019, 7.765, 3.619], [2.148, 4.861, 4.841], [2.585, 0.172, 5.682], [2.371, 7.166, 8.702], [2.361, 8.039, 5.014], [2.402, 6.573, 2.99], [7.292, 1.851, 5.926], [1.263, 1.024, 5.555], [6.462, 0.382, 1.113], [5.748, 1.546, 1.32], [6.468, 5.883, 3.674], [2.372, 5.614, 5.983], [0.794, 4.839, 2.763], [8.099, 5.518, 1.622], [1.091, 2.57, 5.646], [5.084, 6.205, 3.052], [1.847, 5.432, 3.53], [2.509, 8.929, 2.689], [6.991, 0.582, 5.17], [2.219, 6.77, 1.612], [4.359, 1.612, 0.759], [7.887, 8.302, 8.423], [1.089, 6.409, 8.949], [7.881, 7.549, 0.325], [7.578, 6.258, 0.452], [4.559, 7.547, 3.519], [3.071, 9.109, 7.112], [2.535, 7.034, 6.154], [3.954, 0.867, 5.406], [0.847, 6.724, 1.12], [3.053, 7.181, 0.578], [6.824, 7.19, 4.233], [6.154, 4.017, 1.886], [7.603, 2.317, 2.642], [8.437, 8.385, 1.333], [7.983, 7.716, 4.678], [0.361, 8.146, 1.636], [5.108, 7.396, 2.086], [9.28, 7.148, 4.484], [2.254, 3.336, 4.933], [5.193, 8.085, 6.041], [5.943, 0.204, 4.344], [0.212, 3.546, 2.894], [2.682, 7.678, 7.399], [0.071, 5.671, 1.851], [6.399, 2.561, 2.024], [0.37, 1.055, 2.57], [7.293, 4.768, 2.628], [8.934, 8.02, 7.617], [0.895, 7.907, 4.999], [0.897, 2.363, 2.691], [2.918, 0.642, 8.297], [6.91, 5.705, 8.622], [8.328, 1.126, 2.45], [4.683, 0.736, 4.098], [4.146, 0.953, 8.809], [5.108, 7.581, 8.949], [4.562, 9.359, 6.601], [7.959, 8.998, 5.276], [5.24, 0.633, 7.827], [1.125, 9.162, 2.313], [4.437, 7.401, 0.752], [8.15, 3.538, 3.254], [7.697, 0.149, 1.706]], "H": [[4.341, 7.4, 5.951], [0.936, 0.78, 4.536], [1.128, 2.877, 6.689], [6.119, 7.761, 2.014], [0.764, 6.512, 6.873], [9.314, 6.265, 3.892], [8.048, 1.469, 6.656]], "N": [[9.292, 1.313, 8.807], [3.337, 3.845, 2.212], [9.227, 4.029, 8.122], [4.609, 3.009, 6.933], [4.425, 4.462, 9.121], [6.813, 2.91, 8.619], [5.063, 3.728, 4.46], [2.041, 3.152, 9.284], [7.74, 4.634, 5.929], [2.525, 4.845, 7.181], [5.206, 5.512, 6.552]], "Si": [[3.561, 3.306, 0.642], [8.458, 3.199, 5.185], [6.03, 2.177, 7.276], [0.114, 9.071, 6.17], [2.555, 2.677, 3.174], [6.123, 4.883, 5.25], [1.429, 4.581, 8.501], [5.736, 6.864, 7.458], [6.295, 8.956, 8.873], [4.158, 4.528, 7.447], [4.708, 4.464, 2.92], [3.726, 0.852, 2.543], [8.243, 5.28, 7.468], [1.527, 1.555, 8.949], [6.087, 4.31, 0.041], [3.963, 2.735, 5.406], [8.463, 2.7, 8.75]]}}, "notes_on_the_results": {"known_limit": "A later test found that the cells of amorphous C₆₅Si₁₇N₁₁H₇ at 2.891 g/cm³ (a packing of 96) have partly unmixed. On average, C is 86% of the atoms in a cell's richer half and 41% in the other, where a random mix would give about 73% and 57%. The means over the cells may therefore depend on their size, and needn't be a uniform film's. "}, "run_times": ["melt and quenches on learned NEPs in LAMMPS, and an anneal on PET-MAD-S 1.6, 6 runs (101 to 108 atoms): 5,092 to 5,454 s each on 4 vCPUs (AMD EPYC).", "r²SCAN+rVV10 relaxation in VASP, 6 runs (101 to 108 atoms): 222 to 753 s each on 16 vCPUs (AMD EPYC, Intel Xeon).", "r²SCAN response to a field in VASP (103 atoms): 1,079 s on 16 vCPUs (AMD EPYC).", "r²SCAN+rVV10 force constants in VASP (103 atoms): 549 s on 16 vCPUs (AMD EPYC).", "r²SCAN+rVV10 elastic constants in VASP, 6 runs (101 to 108 atoms): 360 to 681 s each on 16 vCPUs (AMD EPYC, Intel Xeon).", "HSE06 levels in VASP, 4 runs (101 to 108 atoms): 45 to 105 s each on 16 vCPUs (AMD EPYC, Intel Xeon).", "r²SCAN optical spectrum in VASP, 4 runs (101 to 108 atoms): 204 to 394 s each on 16 vCPUs (AMD EPYC, Intel Xeon).", "r²SCAN response to a field in VASP, with no result, 3 runs: 48 to 3,391 s each on 16 vCPUs (AMD EPYC)."]}